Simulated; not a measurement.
{"formula": "BaGe4O9", "space_group": "P321", "property": "surface energy and band edges", "of": {"face": "(1 0 -1 1)", "terminations": ["O (out of 3 O), with GeO (out of GeO2) at 1.17 Å, O at 1.44 Å, BaGe (out of BaGeO) at 1.61 Å, 2 O (out of 3 O) at 1.79 Å, half a plane of O at 2.21 Å, Ge2O3 at 2.66 Å, BaGeO2 at 3.02 Å, Ge2O2 (out of Ge2O3) at 3.40 Å and 2 O at 3.84 Å beneath it as cut", "O (out of Ge2O3), with half a plane of O at 1.09 Å, Ge at 1.36 Å, O (out of 3 O) at 1.53 Å, O (out of BaGeO) at 1.64 Å, O (out of GeO2) at 2.01 Å, GeO at 2.40 Å, GeO2 at 2.73 Å, O at 2.97 Å, BaGeO at 3.15 Å, 2 O (out of 3 O) at 3.32 Å and Ge at 3.43 Å beneath it as cut"]}, "method": {"name": "r²SCAN on a slab", "program": "dft"}, "notes": ["The cut isn't flat, but goes round some atoms.", "The cut breaks 11.5 Ba–O (2.73 to 3.22 Å) and 6.9 Ge–O (1.87 to 1.90 Å) bonds per nm², for the two new faces together.", "The slab's two sides differ, so its energy and stress are their means, and any pair of numbers is in the order of the terminations.", "The slab is bare and stoichiometric. A learned potential (PET-OMat) chose its cut.", "The remaining notes are on the crystal's structure and ground state.", "The gap in r²SCAN is typically 20 to 30% too narrow, by our tests."], "caution": "Some of these results are doubtful; see the notes after them.", "structure": {"cell": {"a": 11.65, "c": 4.755}, "sites": [["Ba", "3e", 0.332, 0, 0], ["Ge", "1a", 0, 0, 0], ["Ge", "2d", "1/3", "2/3", 0.101], ["Ge", "3f", 0.821, 0, 0.5], ["Ge", "6g", 0.1498, 0.6625, 0.5916], ["O", "3f", 0.5179, 0, 0.5], ["O", "6g", 0.0636, 0.1518, 0.2352], ["O", "6g", 0.1115, 0.7868, 0.6916], ["O", "6g", 0.182, 0.5884, 0.8752], ["O", "6g", 0.2502, 0.5137, 0.3256]], "relaxed_in": "r²SCAN", "starting_structure": "a calculated one from the Materials Project", "slab": {"atoms": 210, "thickness_A": 21.5, "surface_cell": {"a": 11.65, "b": 12.58, "gamma": 117.6}}}, "values": {"mean_surface_energy_J_per_m2": null, "ionisation_energy_eV": null, "electron_affinity_eV": null}, "ground_state": {"method": "r²SCAN", "program": "dft", "energy_above_hull_meV_per_atom": 0, "magnetic_order": "none"}, "notes_on_the_results": {"notes": ["As cut, the slab has an electric field inside, from a polar cut or from charge that passes between its sides, and it wasn't relaxed. Another termination of this face needn't have one. Such a field tilts a slab's levels, and makes its energy depend on its thickness. So its figures are unreliable, and none is given as a value."], "on_the_method": {"known_error": "None applies, since it gives no value."}}, "run_times": {"this_property": ["The learned potential PET-OMat, first guess at the structure, which DFT may not use (42 atoms): 12 s on 4 vCPUs (AMD EPYC).", "The learned potential PET-OMat, screening and relaxations of candidate slabs, 6 runs: from 2.6 min (at most 128 atoms, 1 face) to 8.7 min (at most 128 atoms, 9 faces) on 16 vCPUs, summing to 27 min.", "r²SCAN single point, 21 runs: from 59 s (84 atoms, 6 k-points, cell with vacuum) to 73 min (126 atoms, 25 k-points, cell with vacuum) on 16 vCPUs, summing to 5.2 h.", "r²SCAN single point, 5 runs (42 atoms): from 43 s (25 k-points) to 73 s (30 k-points) on 4 vCPUs (AMD EPYC), summing to 5.0 min.", "r²SCAN single point, 9 runs (cell with vacuum): from 13 min (126 atoms, 36 k-points) to 2.4 h (210 atoms, 25 k-points) on 32 vCPUs (AMD EPYC), summing to 11 h.", "r²SCAN relaxation in a fixed cell, 7 runs (cell with vacuum): from 5.7 min (84 atoms, 8 k-points, 6 steps) to 68 min (126 atoms, 12 k-points, 5 steps) on 16 vCPUs (AMD EPYC), summing to 4.5 h.", "r²SCAN relaxation in a fixed cell, 2 runs (cell with vacuum): 58 min (126 atoms, 4 k-points, 27 steps) and 4.0 h (210 atoms, 12 k-points, 10 steps) on 32 vCPUs (AMD EPYC).", "r²SCAN single point with band energies, 2 runs (126 atoms, 10 k-points, bands at 22 k-points, cell with vacuum): 25 to 37 min each on 16 vCPUs (Intel Xeon).", "r²SCAN single point with band energies, 2 runs (42 atoms, bands at 1 k-point): 49 s (16 k-points) and 69 s (20 k-points) on 4 vCPUs (Intel Xeon).", "r²SCAN single point with band energies (210 atoms, 25 k-points, bands at 14 k-points, cell with vacuum): 2.8 h on 32 vCPUs (AMD EPYC).", "HSE06 single point with band energies (42 atoms, 16 k-points, bands at 1 k-point): 2.8 min on 16 vCPUs (Intel Xeon).", "HSE06 single point, 2 runs (84 atoms, 6 k-points, cell with vacuum): 80 min to 2.0 h each on 16 vCPUs.", "HSE06 single point (126 atoms, 4 k-points, cell with vacuum): 7.5 h on 32 vCPUs (Intel Xeon).", "Together these used 1061 vCPU-hours.", "These runs were for 8 cuts of its faces together."]}}